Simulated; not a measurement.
{"formula": "Na2ScInBr6", "space_group": "R3", "property": "orbital make-up of the electronic states", "method": {"name": "r²SCAN+rVV10, with Löwdin's projections of the states", "program": "our DFT code", "known_error": "In our tests on 61 crystals, our DFT code and VASP agreed within 0.05 eV on a centre and 1 point on a share nine times in ten, but another choice of orbitals often changes a share by 10 to 60% of itself, and typically moves a centre by 0.1 eV, or by 0.3 for an early metal's d and 0.7 for a metal's p."}, "notes": ["Our DFT code projects the states on free atoms' orbitals, made orthogonal by Löwdin's method, and our own script averages over energy, so counts and shares are approximate.", "A shell's centre is the mean energy of the middle 80% of its filled states, over all its element's atoms, and its marks are the means around their 10% and 90% points. Its count includes its share of the bonds, so a formally empty shell has one too.", "Energies are from the valence-band top, and states are counted down to −17 eV. A shell may have gaps between its marks, so its centre is a mean and needn't be a level. Weight in a distant band can pull a mark far out, and the centre too.", "The shares of the highest filled and the lowest empty state are means over any states that are degenerate with them. Those within 0.3 eV can differ, since a flatter band nearby can outweigh that state.", "The rest of the states lies in shells that aren't named, such as most elements' outer s, or in no orbital, as between the atoms. Most metals' empty p shells aren't projected on, so their neighbours' counts and shares take in part of that weight.", "The d shell of Sc is wide enough to take in part of the neighbours' states, so its weight in the filled states can be too high.", "These states are calculated without spin–orbit coupling, which would split Br 4p and In 5p.", "The remaining notes are on the crystal's structure and ground state.", "The gap of a halide in r²SCAN+rVV10 is typically 25 to 35% too narrow, by our tests."], "structure": {"cell": {"a": 7.281, "c": 20.045}, "sites": [["Na", "3a", 0, 0, 0], ["Na", "3a", 0, 0, 0.4803], ["Sc", "3a", 0, 0, 0.6706], ["In", "3a", 0, 0, 0.1894], ["Br", "9b", -0.0005, 0.3041, 0.7426], ["Br", "9b", 0.0395, 0.7326, 0.5879]], "relaxed_in": "r²SCAN+rVV10", "starting_structure": "a calculated one from the Alexandria database"}, "values": {"filled_shells": {"Sc 3d": {"electrons_per_atom": 1.5, "centre_eV": null, "lower_mark_eV": null, "upper_mark_eV": -1.6}, "In 5s": {"electrons_per_atom": 1.9, "centre_eV": -2.25, "lower_mark_eV": -4.5, "upper_mark_eV": -0.1}, "In 5p": {"electrons_per_atom": 0.8, "centre_eV": null, "lower_mark_eV": null, "upper_mark_eV": -1.8}, "Br 4p": {"electrons_per_atom": 5.5, "centre_eV": -2.4, "lower_mark_eV": -3.6, "upper_mark_eV": -1.4}}, "shares_within_0.3_eV_of_the_valence_band_top_percent": {"Br 4p": 49, "In 5s": 43, "Sc 3d": 4, "In 5p": 1, "the rest": 3}, "shares_within_0.3_eV_of_the_conduction_band_bottom_percent": {"Sc 3d": 86, "Br 4p": 8, "In 5p": 3, "the rest": 3}, "shares_of_the_highest_filled_state_percent": {"Br 4p": 51, "In 5s": 45, "Sc 3d": 1, "the rest": 3}, "shares_of_the_lowest_empty_state_percent": {"Sc 3d": 84, "In 5p": 8, "Br 4p": 4, "the rest": 4}}, "ground_state": {"method": "r²SCAN+rVV10", "program": "our DFT code", "energy_above_hull_meV_per_atom": 38, "magnetic_order": "none"}, "notes_on_the_results": {"notes": ["Part of Sc 3d lies far down, among the s bands, which pull its lower mark down to −9.5 eV, and can pull its centre too, which comes out at −3.00 eV, so neither is given as a value.", "Part of In 5p lies far down, among the s bands, which pull its lower mark down to −14.6 eV, and can pull its centre too, which comes out at −4.62 eV, so neither is given as a value."]}, "run_times": {"this_property": ["Our DFT code, r²SCAN+rVV10 single point with density of states (10 atoms, 4×4×4 k-mesh, 9×9×9 k-mesh for the density of states): 45 s on 16 vCPUs (Intel Xeon)."]}}